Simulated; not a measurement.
{"formula": "SrFe2PN", "space_group": "Cmcm", "property": "relaxed structure and formation energy", "method": {"name": "r²SCAN", "program": "dft", "known_error": "On magnetic metals in our tests, it missed measured formation enthalpies by 0.08 eV per atom and volumes by 2% on average. Its competing phases and elements may have used any of our builds. Put on one zero, their energies agreed within 0.13 meV per atom in nine of ten, but about one magnetic run in fifty ended in another state."}, "notes": ["A learned potential took the relaxation's first steps, and DFT finished it. No distortion of lower symmetry was looked for, except any that an order of spins or orbitals brings, so the crystal may be unstable against one.", "The hull is built from a list of measured and predicted phases of these elements, in the same method. Most of those were relaxed by a learned potential and then loosely by DFT, which in a few left the potential's cell as it was.", "In our tests the cohesive energies of 22 transition metals missed by 0.4 eV per atom on average, and a compound carries its elements' errors in proportion.", "Our list of phases has no other structure of this formula, so none was compared.", "r²SCAN can give a metal moments that are too large, or that the real one lacks, and can choose the wrong order.", "r²SCAN puts the magnetic metals Cr, Fe and Co too low in energy beside many of their compounds, so this crystal's energy above the hull may be too high."], "caution": "Some of these results are doubtful; see the notes after them.", "structure": {"cell": {"a": 3.721, "b": 10.905, "c": 7.142}, "sites": [["Sr", "4c", 0, 0.4577, 0.25], ["Fe", "8f", 0, 0.1666, 0.0522], ["P", "4c", 0, 0.7317, 0.25], ["N", "4a", 0, 0, 0]], "relaxed_in": "r²SCAN", "before_relaxation": {"source": "a calculated one from the Alexandria database", "space_group": "Cmcm", "cell": {"a": 3.805, "b": 10.499, "c": 6.727}, "sites": [["Sr", "4c", 0, 0.4507, 0.25], ["Fe", "8f", 0, 0.1644, 0.0561], ["P", "4c", 0, 0.7283, 0.25], ["N", "4a", 0, 0, 0]]}}, "values": {"formation_energy_eV_per_atom": -0.699, "energy_above_hull_meV_per_atom": 45, "cohesive_energy_eV_per_atom": 4.56, "band_gap_eV": 0.0, "states_at_fermi_level_per_eV_per_atom": 0.13, "unenhanced_sommerfeld_coefficient_mJ_per_K2_per_mol_of_atoms": 0.3, "density_g_per_cm3": 5.6, "volume_Å3_per_atom": 14.49, "magnetic_order": "antiferromagnetic", "kind_of_order_is_decided_in_this_method": true, "net_moment_μB_per_formula_unit": 0.0, "dimensions_of_bonding": 3, "is_polar": false, "nearest_neighbours_Å": {"Fe–N": 1.85, "Fe–P": 2.43, "Sr–N": 2.62}, "neighbours": {"Sr": "4 N at 2.62 Å and 3 P (1 at 2.99 and 2 at 3.09 Å)", "Fe": "1 N at 1.85 Å, 3 P (1 at 2.43 and 2 at 2.44 Å) and 3 Fe (2 at 2.71 and 1 at 2.83 Å) [FeNP₃ tetrahedron, angles 99 to 114°]", "P": "6 Fe (2 at 2.43 and 4 at 2.44 Å) and 3 Sr (1 at 2.99 and 2 at 3.09 Å)", "N": "2 Fe at 1.85 Å (180° apart) and 4 Sr at 2.62 Å"}, "shortest_distances_of_other_pairs_Å": {"Sr–Fe": 3.16, "Sr–Sr": 3.69}, "lowest_mixture_of_other_formulas": [{"formula": "Sr2PN3", "space_group": "Cmce", "share_of_atoms": 0.4, "formation_energy_eV_per_atom": -1.204, "structure_is_by_analogy": true}, {"formula": "SrFe2P2", "space_group": "I4/mmm", "share_of_atoms": 0.333, "formation_energy_eV_per_atom": -0.789, "structure_is_from": "the Materials Project"}, {"formula": "Fe", "share_of_atoms": 0.267}], "energy_above_that_mixture_meV_per_atom": 45}, "notes_on_the_results": {"notes": ["The states at the Fermi level are averaged over about 0.1 eV. Its bands overlap so little that this average may be what gives it most of them, so they and the Sommerfeld coefficient are only rough.", "Through its 3 P and 4 N, Sr shares faces with 2 Sr, edges with 2 Sr and 10 Fe, and corners with 8 Sr and 6 Fe. Through its 3 P and 1 N, Fe shares edges with 5 Sr and 3 Fe, and corners with 3 Sr and 10 Fe (Fe–N/P–Fe 99 to 180°).", "The formation energy is relative to fcc Sr (ferromagnetic in r²SCAN, unlike the real metal; the moments lower that metal by about 8 meV per Sr atom), ferromagnetic bcc Fe, black P (measured enthalpies usually start from red P or else from white P, which lies higher) and N₂ molecules.", "It has no gap, as the valence and conduction bands overlap, by at least 0.07 eV.", "Its bands, in r²SCAN, touch or overlap only slightly, and that functional can close a real gap."]}, "run_times": {"relaxation_and_ground_state": ["The learned potential PET-OMat, first guess at the structure, which DFT may not use (10 atoms): 7 s on 4 vCPUs (AMD EPYC).", "r²SCAN single point, 6 runs (10 atoms): from 9 s (240 k-points, light settings) to 24 s (240 k-points, spin-polarised, light settings) on 4 vCPUs (AMD EPYC), summing to 95 s.", "r²SCAN single point, 12 runs (spin-polarised): from 8 s (10 atoms, 240 k-points, light settings) to 21 s (20 atoms, 300 k-points) on 16 vCPUs (AMD EPYC), summing to 2.6 min.", "r²SCAN relaxation, 4 runs (spin-polarised): from 18 s (10 atoms, 300 k-points, 6 steps) to 26 s (20 atoms, 150 k-points, 6 steps) on 16 vCPUs (AMD EPYC), summing to 84 s.", "r²SCAN single point with band energies, 3 runs (20 atoms, 300 k-points, spin-polarised): from 20 s (bands at 15 k-points) to 42 s (bands at 169 k-points) on 16 vCPUs (AMD EPYC), summing to 86 s.", "Together these used 93 vCPU-minutes."]}}